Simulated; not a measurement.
{"formula": "MgHf2Zn6", "space_group": "P6/mmm", "property": "magnetic ground state among collinear orders", "method": {"name": "r²SCAN", "program": "dft", "known_error": "On metals with no moment on V to Ni or in an f shell in our tests, it told rightly whether a magnet has a net moment or is an antiferromagnet in 4 of 7, gave moments to 7 of 18 that have no magnetic order, and made weak magnets' moments several times too large. Its competing phases and elements may have used any of our builds. Put on one zero, their energies agreed within 0.13 meV per atom in nine of ten, but about one magnetic run in fifty ended in another state."}, "notes": ["The moments are spins alone, and a site's is that within a sphere whose radius is about 0.4 of its atom's shortest bond.", "The values leave out spin–orbit coupling."], "caution": "Some of these results are doubtful; see the notes after them.", "structure": {"cell": {"a": 7.464, "c": 3.08}, "sites": [["Mg", "1a", 0, 0, 0], ["Hf", "2c", "1/3", "2/3", 0], ["Zn", "6k", 0.3346, 0, 0.5]], "relaxed_in": "r²SCAN", "starting_structure": "a calculated one from the Alexandria database"}, "values": {"magnetic_order": "antiferromagnetic", "kind_of_order_is_decided_in_this_method": false, "net_moment_μB_per_formula_unit": 0.0, "site_moments_μB": {"Hf": [0.14, -0.14]}, "list_of_orders": [{"order": "the ground state's order (spins opposed in all of the Hf–Hf pairs at 4.31 Å)", "energy_meV_per_magnetic_atom": -3.4}, {"order": "no moments", "energy_meV_per_magnetic_atom": 0}]}, "ground_state": {"method": "r²SCAN", "program": "dft", "energy_above_hull_meV_per_atom": 37}, "notes_on_the_results": {"notes": ["By their coarse meshes of k-points, the list's energies can be several meV off.", "The magnetic order is undecided, since the lowest states are too close to rank with confidence. The values are for one of them. Spins are parallel out to 3.08 Å, and opposed in all of the Hf–Hf pairs at 4.31 Å and in all at 5.30 Å. The spins form alternating (100) layers, 2.1 to 4.3 Å apart. Only some starts reach its moments, and DFT often gives such a metal moments that the real one lacks, so this one's may not be real.", "This is the lowest state found from ten collinear starts. The list's distances and energies, per Hf, are from rougher runs with fewer k-points, on the structure relaxed from parallel spins. With the full k-points, and relaxed only where that promised a gain, this state lies 2.5 meV per Hf below the state without moments. Relaxing this order promised next to no gain, so its structure is the one to which the parallel start relaxed."]}}